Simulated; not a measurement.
{"formula": "BaZnF4", "space_group": "Cmc2_1", "property": "relaxed structure and ground state", "method": {"name": "RPBE", "program": "dft", "in_general": "The crystal is relaxed with density functional theory in a plane-wave PAW code, using RPBE, a GGA functional, with spin. DFT starts from a learned potential's guess (PET-MAD or PET-OMat) where that lies near the starting structure, and from the starting structure too where the guess goes far. A few collinear magnetic orders are tried wherever a moment survives, and the relaxation keeps the starting symmetry unless such an order lowers it. All this is at 0 K, for perfectly ordered crystals, without zero-point energy, spin–orbit coupling, a Hubbard U or long-range dispersion forces."}, "structure": {"cell": {"a": 4.282, "b": 15.352, "c": 6.07}, "sites": [["Ba", "4a", 0, 0.1518, 0], ["Zn", "4a", 0, 0.4157, 0.0454], ["F", "4a", 0, 0.0803, 0.5727], ["F", "4a", 0, 0.303, 0.2364], ["F", "4a", 0, 0.3395, 0.7711], ["F", "4a", 0, 0.4688, 0.3836]], "relaxed_in": "RPBE", "starting_structure": "a measured one from the Crystallography Open Database", "before_relaxation": {"space_group": "Cmc2_1", "cell": {"a": 4.204, "b": 14.573, "c": 5.848}, "sites": [["Ba", "4a", 0, 0.1474, 0], ["Zn", "4a", 0, 0.413, 0.037], ["F", "4a", 0, 0.0807, 0.5455], ["F", "4a", 0, 0.3022, 0.2374], ["F", "4a", 0, 0.3336, 0.7662], ["F", "4a", 0, 0.4712, 0.3626]]}}, "values": {"volume_Å3_per_atom": 16.63, "density_g_per_cm3": 4.64, "formation_energy_eV_per_atom": -3.005, "band_gap_eV": 4.65, "least_direct_gap_eV": 4.78, "magnetic_order": "none"}, "measured": ["Measured at 290 K: a = 4.204 Å, b = 14.573 Å and c = 5.848 Å (Posse et al., Acta Crystallographica B, 2009; COD 2104455). The relaxed volume is 11.4% larger. In the measured cell, the relaxed fractional coordinates put every atom within 0.10 Å of its measured place."], "notes_on_the_results": {"notes": ["Relaxed BaZnF₄: space group Cmc2_1, 12 atoms in the primitive cell, 16.63 Å³ per atom, 4.64 g/cm³", "Neighbours: Ba has 11 F (9 at 2.70 to 3.20 and 2 at 3.59 to 3.65 Å) [2 more F at 4.23 Å]. Zn has 6 F at 2.03 to 2.21 Å [ZnF₆ octahedron, angles 78 to 97°]. F1 has 2 Zn at 2.15 Å (171° apart) and 3 Ba (1 at 2.82, 1 at 3.59 and 1 at 3.65 Å). F2 has 1 Zn at 2.08 Å and 3 Ba (1 at 2.73 and 2 at 2.76 Å). F3 has 1 Zn at 2.04 Å and 3 Ba (2 at 2.70 and 1 at 3.20 Å). F4 has 2 Zn at 2.03 and 2.21 Å (141° apart) and 2 Ba at 2.92 Å. The shortest Ba–Zn distance is 3.64 Å and Zn–Zn 3.99 Å.", "Formation energy: −3.005 eV per atom, from bcc Ba (space group Im-3m), hcp Zn (space group P6_3/mmc) and F₂ molecules.", "Magnetism: no moments survive from a start with parallel spins.", "Band gap (RPBE): 4.65 eV, indirect, from the zone-boundary point k = (0.5, 0.5, 0) to Γ. The least direct gap is 4.78 eV, at Γ. Here k is in the reciprocal axes of the conventional cell."]}, "run_times": {"this_calculation": ["RPBE single point, 2 runs (12 atoms): 8 s (200 k-points) and 10 s (48 k-points, spin-polarised) on 4 vCPUs (AMD EPYC).", "RPBE relaxation, 2 runs (12 atoms, 48 k-points): 7 s (2 steps) and 34 s (11 steps) on 4 vCPUs (AMD EPYC).", "RPBE single point with band energies, 2 runs (12 atoms, 48 k-points): 5 s (bands at 11 k-points) and 12 s (bands at 63 k-points) on 4 vCPUs (AMD EPYC).", "Together these used 5.1 vCPU-minutes."]}}